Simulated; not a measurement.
{"formula": "Y2Rh4Ge3", "space_group": "Cmce", "property": "electric field gradients and quadrupole couplings", "method": {"name": "r²SCAN", "program": "dft", "known_error": "In our tests on 74 crystals, 83 quadrupole couplings of various elements lay typically 10% from the measured ones, and within 25% four times in five, though small ones can be far off."}, "notes": ["The gradients are for atoms at rest. Vzz is the tensor's principal value of largest size. A coupling is the size of eQVzz/h, for the isotope's tabulated quadrupole moment Q (Stone, IAEA, INDC(NDS)-0833, 2021). A site's number counts its element's sites in the structure's order."], "caution": "Some of these results are doubtful; see the notes after them.", "structure": {"cell": {"a": 5.596, "b": 14.84, "c": 7.338}, "sites": [["Y", "8f", 0, 0.106, 0.415], ["Rh", "8e", 0.25, 0.434, 0.25], ["Rh", "8f", 0, 0.1825, 0.0177], ["Ge", "4a", 0, 0, 0], ["Ge", "8e", 0.25, 0.2666, 0.25]], "relaxed_in": "r²SCAN", "starting_structure": "a guess, made by putting other elements into a known structure and scaling its cell"}, "values": {"sites": {"Y": {"Vzz_1e21_V_per_m2": 2.51, "asymmetry": 0.89}, "Rh1": {"Vzz_1e21_V_per_m2": 9.02, "asymmetry": 0.3}, "Rh2": {"Vzz_1e21_V_per_m2": 3.41, "asymmetry": 0.79}, "Ge1": {"Vzz_1e21_V_per_m2": 9.47, "asymmetry": 0.72, "Vzz_axis": "at 89° to its shortest bond (to Rh)", "isotope": "73Ge", "quadrupole_coupling_size_MHz": 44.9, "highest_NQR_line_MHz": 7.16}, "Ge2": {"Vzz_1e21_V_per_m2": 11.5, "asymmetry": 0.09, "Vzz_axis": "along a", "isotope": "73Ge", "quadrupole_coupling_size_MHz": 54.4, "highest_NQR_line_MHz": 9.06}}}, "ground_state": {"method": "r²SCAN", "program": "dft", "energy_above_hull_meV_per_atom": 65, "magnetic_order": "none"}, "notes_on_the_results": {"notes": ["By Löwdin's projections, Ge1's p orbital along the axis of Vzz holds 0.95 electrons, and the two across it 1.03 each on average; Ge2's p orbital along the axis of Vzz holds 0.80 electrons, and the two across it 1.03 each on average. These counts move charge from anions to cations, so they compare only between sites with like neighbours, and to about 0.03 electron. In our tests such counts followed large changes of a gradient, but not always those of about 10%.", "At Y, Rh1 and Rh2, a coarser mesh of k-points may change the gradient by up to a quarter, or by 0.04 × 10²¹ V/m² where it is small.", "Where the asymmetry is near 1, Vzz's sign and axis say little."]}, "run_times": {"this_property": ["r²SCAN single point with electric field gradients, 2 runs (18 atoms): 21 s (320 k-points) and 32 s (648 k-points) on 16 vCPUs (Intel Xeon).", "r²SCAN single point (18 atoms, 320 k-points): 38 s on 16 vCPUs (Intel Xeon).", "Together these used 24 vCPU-minutes."]}}